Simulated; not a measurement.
{"formula": "Hf3FeAl3Si2", "space_group": "P-62m", "property": "Bader charges", "method": {"name": "r²SCAN, with Bader's analysis of the density", "program": "our DFT code", "known_error": "In our tests on over 100 crystals, our DFT code's and VASP's mean charges of an element differed by 0.01 e in the median, and by about 0.3 e at most, in perchlorates, where our DFT code's match a calculation with all the electrons."}, "notes": ["A Bader charge is not an oxidation state: in a salt it's usually smaller, and in an alloy it also counts how the atoms share the space.", "Our own script averages the atoms' charges, and gives any maximum of the density on a bond between two like atoms of a non-metal or metalloid to those atoms.", "Electrons between the atoms, as in an electride, count as an atom's unless the density has a maximum there.", "The values leave out spin–orbit coupling.", "The remaining notes are on the crystal's structure and ground state.", "r²SCAN puts the magnetic metals Cr, Fe and Co too low in energy beside many of their compounds, so one that has been made can seem unstable, most of all where that element is among its competing phases.", "A non-collinear magnetic order, of which none was calculated, may be lower.", "r²SCAN can give a metal moments that are too large, or that the real one lacks, and can choose the wrong order."], "values": {"mean_charges_e": {"Hf": 1.39, "Fe": -3.47, "Al": 1.45, "Si": -2.52}, "mean_basin_volumes_Å3": {"Hf": 14.7, "Fe": 25.2, "Al": 8.3, "Si": 25.1}}, "structure": {"cell": {"a": 6.542, "c": 3.896}, "sites": [["Hf", "3f", 0.4014, 0, 0], ["Fe", "1a", 0, 0, 0], ["Al", "3g", 0.7635, 0, 0.5], ["Si", "2d", "1/3", "2/3", 0.5]], "relaxed_in": "r²SCAN", "starting_structure": "a calculated one from the Alexandria database"}, "ground_state": {"method": "r²SCAN", "program": "our DFT code", "energy_above_hull_meV_per_atom": 60, "magnetic_order": "antiferromagnetic"}, "run_times": {"this_property": ["Our DFT code, r²SCAN single point with Bader charges (36 atoms, 256 k-points, spin-polarised): 3.4 min on 16 vCPUs (AMD EPYC)."]}}